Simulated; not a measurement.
{"formula": "KZnAs", "space_group": "P-6m2", "property": "large polarons", "method": {"name": "r²SCAN+rVV10, by Fröhlich's model and Feynman's solution of it, from the band masses, the Born charges and the vibrations at Γ, with the response to a field in r²SCAN", "program": "dft", "known_error": "In our tests on six simple semiconductors and halides, the electrons' coupling lay within 20% of the value that follows from measurements in five (listed by Devreese, arXiv:cond-mat/0004497) and was half of it in CuCl (whose measured phonon we took from memory), and holes, edges of d or f bands and compounds of Pb, Bi or Po weren't tested."}, "notes": ["Spin–orbit coupling is left out. Where an edge is made of the levels of As, other than s levels, it can change that carrier's mass severalfold, and the other values change with the mass.", "Masses are in electron masses, at the polar phonons' energy from each band edge, and α is the Fröhlich coupling. The model leaves out short-range forces, which can trap a carrier whatever its α.", "The remaining notes are on the crystal's structure and ground state.", "A real form can lie above another if it is made at high pressure or temperature. DFT can also misrank two forms, as r²SCAN puts rutile above anatase, and hcp Co above bcc."], "caution": "Some of these results are doubtful; see the notes after them.", "structure": {"cell": {"a": 4.185, "c": 5.116}, "sites": [["K", "1a", 0, 0, 0], ["Zn", "1d", "1/3", "2/3", 0.5], ["As", "1f", "2/3", "1/3", 0.5]], "relaxed_in": "r²SCAN+rVV10", "starting_structure": "a calculated one from the Materials Project"}, "values": {"electron_frohlich_coupling": 0.327, "electron_polaron_binding_meV": 7.5, "electron_polaron_mass_m_e": 0.094, "hole_frohlich_coupling": 0.724, "hole_polaron_binding_meV": 17, "hole_polaron_mass_m_e": 0.46, "mean_longitudinal_polar_phonon_meV": 23}, "ground_state": {"method": "r²SCAN+rVV10", "program": "dft", "energy_above_hull_meV_per_atom": 10, "magnetic_order": "none"}, "notes_on_the_results": {"notes": ["ε∞ is 8.24 and ε₀ is 11.5, and 1/ε∞ − 1/ε₀, as a mean over directions, is 0.0387. The longitudinal polar modes that screen most lie between 13 and 34 meV.", "Electrons, at Γ: the conductivity mass is 0.089, and α uses ⟨√m⟩² = 0.097. Summed over the polar modes, α is 0.33, and with a mean phonon of 23 meV the length √(ħ/2mω) is 41.3 Å. The polaron is bound by 7.5 meV, and its mass is 0.094. By direction and band, the masses run from about 0.063 to 0.31 or more, so one mass stands for them only roughly.", "Holes, at A: the conductivity mass is 0.39, and α uses ⟨√m⟩² = 0.42, over 2 bands. Summed over the polar modes, α is 0.72, and with a mean phonon of 23 meV the length √(ħ/2mω) is 20.0 Å. The polaron is bound by 16.5 meV, and its mass is 0.46. With the band's anisotropy, the coupling adds to the polaron's mass, to first order, as α = 0.88 would in a round band. By direction and band, the masses run from about 0.073 to 5.5 or more, so one mass stands for them only roughly.", "Each band within 0.12 eV of an edge is calculated out to 0.4 Å⁻¹ from it, and interpolated smoothly between the calculated directions. The conductivity mass is from the carriers' mean squared speed in those bands, by Boltzmann's weights. Their kT is set to two fifths of the phonons' energy, so that a parabolic band's current would be carried at that energy.", "For the coupling and the range of masses, a band is taken as a parabola in each direction, which understates α and the polaron's mass where it flattens further out. Where it doesn't reach the phonons' energy, the parabola is fitted where it comes nearest to that, and is rough. In the coupling, a split-off band counts by its Boltzmann factor at 300 K, or is left out if it's over 0.04 eV away and flat in some direction. A polaron's mass is the conductivity mass times the factor that Feynman's whole solution gives for the ellipsoid that best fits its band.", "With so narrow a calculated gap, ε∞ and a light band's mass can be far off, and the polarons' values with them.", "The remaining notes are on the crystal's structure and ground state.", "The crystal lies 10 meV per atom above another structure of this formula, a measured one (COD 7221178) in space group P6_3/mmc.", "At its size, the gap in r²SCAN+rVV10 is typically 20 to 40% too narrow, by our tests, and can be under half the real one."]}, "run_times": {"this_property": ["r²SCAN+rVV10 finite-difference Γ-point phonons with their ground state (3 atoms, 384 k-points): 58 s on 4 vCPUs (Intel Xeon).", "r²SCAN DFPT permittivity and Born charges with their ground state (3 atoms, 384 k-points, 800-point k-mesh for the density and further k-points of its own for the field's response): 52 s on 4 vCPUs (AMD EPYC).", "r²SCAN+rVV10 single point with band energies, 2 runs (3 atoms, 384 k-points, bands at 42 k-points): 11 s each on 4 vCPUs (Intel Xeon).", "r²SCAN+rVV10 single point with band energies (3 atoms, 384 k-points, bands at 169 k-points): 8 s on 4 vCPUs (Intel Xeon).", "Together these used 9.3 vCPU-minutes."]}}